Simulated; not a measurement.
{"formula": "Ca2ZnPuO6", "space_group": "P2_1/c", "property": "Bader charges", "method": {"name": "r²SCAN+U (U = 1 eV on Pu), with Bader's analysis of the density", "program": "our DFT code", "known_error": "In our tests on over 100 crystals, our DFT code's and VASP's mean charges of an element differed by 0.01 e in the median, and by about 0.3 e at most, in perchlorates, where our DFT code's match a calculation with all the electrons."}, "notes": ["A Bader charge is not an oxidation state: in a salt it's usually smaller, and in an alloy it also counts how the atoms share the space.", "Our own script averages the atoms' charges, and gives any maximum of the density on a bond between two like atoms of a non-metal or metalloid to those atoms.", "The values leave out spin–orbit coupling.", "The remaining notes are on the crystal's structure and ground state.", "With spin–orbit coupling a gap in r²SCAN+U is usually too narrow, so it needn't be nearer the real one than the gap without.", "r²SCAN+U can choose the wrong magnetic order, or give one to a crystal that really has none."], "caution": "The crystal's structure or ground state is in some doubt; see the notes after the results.", "structure": {"cell": {"a": 5.557, "b": 5.707, "c": 9.617, "beta": 123.81}, "sites": [["Ca", "4e", 0.222, 0.0554, 0.7441], ["Zn", "2a", 0, 0, 0], ["Pu", "2d", 0.5, 0, 0.5], ["O", "4e", 0.1471, 0.2014, 0.4478], ["O", "4e", 0.2355, 0.7067, 0.4374], ["O", "4e", 0.3717, 0.043, 0.2587]], "relaxed_in": "r²SCAN+U (U = 1 eV on Pu)", "starting_structure": "a calculated one from the Alexandria database"}, "values": {"mean_charges_e": {"Ca": 1.61, "Zn": 1.4, "Pu": 2.6, "O": -1.2}, "mean_basin_volumes_Å3": {"Ca": 11.8, "Zn": 8.8, "Pu": 13.5, "O": 13.5}}, "ground_state": {"method": "r²SCAN+U", "program": "our DFT code", "energy_above_hull_meV_per_atom": 55, "magnetic_order": "antiferromagnetic"}, "notes_on_the_results": {"notes": ["The remaining notes are on the crystal's structure and ground state.", "The ground state's moments on plutonium are the spins alone, without the orbital moments that spin–orbit coupling brings. The real moments on plutonium, and their order, may be quite different, or they may vanish.", "The ground state's band edges weren't searched for again with spin–orbit coupling, so its gap with that may be too wide."]}, "run_times": {"this_property": ["Our DFT code, r²SCAN+U single point with Bader charges (40 atoms, 80 k-points, spin-polarised): 37 s on 16 vCPUs (AMD EPYC)."]}}